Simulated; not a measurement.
{"formula": "Rh4PdPt3", "space_group": "C2/m", "property": "magnetic moments under pressure", "method": {"name": "r²SCAN, from cells of slightly less and more volume with the shape and atoms relaxed, at 0 K", "program": "dft", "known_error": "In our tests of r²SCAN on three strongly magnetic metals, the net moment's fall with pressure was within 12% of the measured one in two of them, but three times too small in YFe₂, and in 29 crystals whose d ln m/d ln V was 1 or more, another meta-GGA found no magnetic order in half, and typically differed by a factor of two in the rest."}, "notes": ["The values leave out spin–orbit coupling."], "caution": "Some of these results are doubtful; see the notes after them.", "values": {"log_moment_slope_with_log_volume": null, "hydrostatic_bulk_modulus_GPa": 251}, "structure": {"cell": {"a": 8.621, "b": 3.875, "c": 7.747, "beta": 116.67}, "sites": [["Rh", "4i", 0.2496, 0, 0.3748], ["Rh", "4i", 0.25, 0, 0.8751], ["Pd", "2a", 0, 0, 0], ["Pt", "2c", 0, 0, 0.5], ["Pt", "4i", 0.4992, 0, 0.2499]], "relaxed_in": "r²SCAN", "starting_structure": "a calculated one from the Alexandria database"}, "ground_state": {"method": "r²SCAN", "program": "dft", "energy_above_hull_meV_per_atom": 39, "magnetic_order": "antiferromagnetic", "kind_of_order_is_decided_in_this_method": false}, "notes_on_the_results": {"notes": ["With 2% less and more volume (steps of 0.02 in ln V), and the shape and atoms relaxed, in the same magnetic order, the pressure changes by +5.33 and −4.72 GPa, which is a bulk modulus of 251 GPa. Each 1% of volume changes a by 0.37%, b by 0.31% and c by 0.30%, and the angles too.", "The integral of the spin density's size, which is 0.16 μB per atom, changes by −64.01% when squeezed and by +48.17% when stretched, but some spins turn over, so no slope is given.", "The remaining notes are on the crystal's structure and ground state.", "The magnetic order is undecided, since the lowest states are too close to rank with confidence. Only some starts reach its moments, and DFT often gives such a metal moments that the real one lacks, so this one's may not be real.", "The moments vanish in a run with spin–orbit coupling, so the magnetic order that is given may exist only without it."]}, "run_times": {"this_property": ["r²SCAN relaxation in a fixed cell, 11 runs (16 atoms, 420 k-points, spin-polarised): from 1.7 min to 10 min (both of those: 2 steps) on 16 vCPUs, summing to 43 min."]}}